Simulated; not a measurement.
{"material": "amorphous SiO₂/largely crystalline HfO₂ with an oxide layer of 75% Ti and 25% Tc", "family": "dipole layers between amorphous silica and largely crystalline hafnia", "design": {"dopant": "Tc", "codopant": "Ti", "share": 75}, "added_cations_1e14_per_cm2": {"Tc": 1.81, "Ti": 5.44}, "method": "Learned potentials made this structure. NEP89 quenched the two films, and PET-MAD relaxed them, and then, with every mass set to 25 u, melted the middle of the stack at 5000 K, held it at 3200 K for 4.5 ps, cooled it to 1400 K in 9 ps and then to 100 K, and relaxed it. r²SCAN at 500 eV (PAW, Γ point, dipole correction) then relaxed it for up to 12 steps, towards 0.12 eV/Å. Atoms tagged 0 stayed where the potentials put them, and those tagged 2 moved as one body. The undoped stacks' and crystalline oxides' values were calculated beforehand in the DFT code, with the same PAW files. A threshold shift is the vacuum step of a blank, which is the same stack with a layer of HfO₂, less this stack's. In trials with Tc alone, no chain of bonds joined the silica to the hafnia in 8 of 11 cells. The shift of such a cell is that of two separate faces with the oxide between them, and not of a bonded gate stack.", "check_against_measurements": "This method missed its check: for six elements, differences between mean shifts were 0.32 V off, where 0.25 was allowed and predicting no change gives 0.44. That supports a large change's direction, and not its size. The other quantities are unchecked. No measured shift was compared for Tc. Measured with Ti alone, in other stacks: about +0.25 V for 1 nm of its oxide (Maeng et al., Applied Physics Letters 96, 082905, 2010).", "limits": "There is no silicon channel, gate metal or fixed charge, and the layer was put at the interface by hand. The potentials have no explicit long-range electrostatics. PET-MAD's energies favour large dipoles more than r²SCAN's do, so it probably exaggerates differences between layers. The slab's free faces can set its gap. The melt's height is fixed by an assumed volume for each oxide, which the added thickness mostly repeats.", "note": "This is one small glass. Its step scatters from glass to glass by 0.6 to 1.2 V, depending on the layer, so only the mean of many is a prediction. A state's shares are as the DFT code divides it among the atoms, and another division would give other shares.", "zero_of_the_shifts": "The blank only adds HfO₂ to HfO₂, which should shift nothing, yet its vacuum step lies 0.26 ± 0.05 V from that of the stack with no layer, for an unknown cause. So the zero of these shifts is unsure by about that much, and those from the blank were mostly more negative than the measured ones.", "threshold_shift_of_all_cells_V": {"mean": -0.349, "standard_error": 0.079, "cells": 114, "mean_from_the_stack_with_no_layer": -0.101}, "left_out_of_the_mean_because": "the gap was under 0.2 eV", "r2SCAN": {"vacuum_step_hafnia_less_silica_eV": -1.013, "slab_gap_eV": 0.025, "highest_filled_state_shares": {"O": 0.95, "Si": 0.01, "Hf": 0.01, "Ti": 0.02, "Tc": 0.01}, "lowest_empty_state_shares": {"O": 0.44, "Si": 0.03, "Hf": 0.0, "Ti": 0.0, "Tc": 0.53}, "threshold_shift_V": -0.845, "largest_force_left_eV_per_angstrom": 1.006, "dopants": {"Tc": {"effective_coordination_number": 4.32, "oxygen_bond_angstrom": 1.771, "share_of_its_oxygens_on_Si": 0.4, "share_of_its_oxygens_on_Hf": 0.2}, "Ti": {"effective_coordination_number": 4.6, "oxygen_bond_angstrom": 1.894, "share_of_its_oxygens_on_Si": 0.12, "share_of_its_oxygens_on_Hf": 0.71}}, "Si_O_Si_bridges": 43, "oxygens_on_one_Si": 10, "O_O_bonds": 0}, "structure_from_the_learned_potentials": {"cell_angstrom": [10.5, 10.5, 30.0], "elements": "O O Si O Si O O O O O Si Si O O O O O O O Si O O Si O O O O O Si O O O O Si O Si O Si O O Si O O O Si O O O Si O Si Si Si Si Si O O O O O O O O O Si Si Si Si O Si O Si Hf O O O Hf Hf O O O O O O Hf Hf O O O O O O O O O O O O O O O Hf Hf O O Hf Hf O O Hf Hf O O O Hf O O Hf Hf Hf O Hf O O O O O Hf O O Hf Hf O Hf O O O O Hf Hf O O Hf Hf O Ti O O O Tc Ti O O O O O O O O Tc O Ti Ti O Ti O O O Ti O O", "tags": "000100110111100000111011001101010000010101100100101111111100111110000000112212212121222121111221222222112111122221221122112121122211211112121112111111111111111111111111111", "positions_angstrom": [[3.497, 2.172, 6.328], [4.709, 10.22, 8.655], [0.591, 2.062, 8.69], [7.312, 2.512, 9.136], [2.102, 1.363, 6.338], [1.678, 7.81, 5.23], [0.567, 2.164, 10.29], [4.926, 5.112, 13.033], [9.574, 1.588, 8.346], [8.465, 0.559, 10.651], [6.872, 3.943, 9.784], [6.896, 7.533, 10.811], [5.606, 3.807, 10.773], [1.025, 2.388, 5.673], [9.637, 4.157, 6.421], [4.038, 8.484, 5.882], [7.383, 0.137, 8.297], [5.687, 0.768, 6.488], [5.348, 7.967, 10.526], [4.462, 4.685, 11.564], [9.735, 6.444, 10.554], [10.448, 8.305, 8.963], [4.561, 1.016, 9.638], [8.294, 3.838, 10.728], [1.365, 6.654, 7.611], [8.922, 6.267, 8.042], [7.863, 8.089, 9.608], [2.45, 7.894, 9.862], [2.509, 8.99, 5.988], [8.956, 9.949, 13.132], [2.26, 10.498, 5.463], [3.19, 1.347, 10.446], [4.19, 7.248, 8.259], [8.236, 1.189, 9.165], [9.948, 6.637, 5.695], [6.011, 10.142, 7.629], [7.526, 5.428, 6.001], [3.992, 7.286, 9.856], [5.747, 3.474, 6.403], [5.269, 7.433, 14.639], [4.978, 2.168, 6.942], [7.512, 8.088, 12.184], [0.021, 4.188, 11.904], [4.911, 2.234, 8.586], [9.001, 5.64, 6.55], [7.195, 5.916, 10.83], [5.216, 6.1, 6.363], [1.629, 1.094, 7.887], [0.271, 2.566, 11.837], [0.963, 3.523, 8.05], [0.862, 7.406, 14.08], [9.216, 7.302, 9.235], [5.418, 0.618, 12.462], [3.057, 2.17, 11.877], [8.69, 8.354, 13.295], [3.961, 5.863, 10.569], [9.802, 0.348, 19.383], [1.6, 1.964, 12.564], [6.573, 4.87, 8.456], [2.074, 9.091, 7.541], [4.808, 9.766, 13.124], [5.584, 0.635, 10.833], [6.937, 1.014, 12.891], [4.296, 1.745, 12.83], [8.424, 0.714, 12.284], [6.244, 4.941, 6.849], [4.938, 7.596, 6.891], [1.471, 7.997, 8.536], [6.199, 8.6, 7.163], [1.042, 6.544, 6.012], [1.518, 5.007, 5.728], [0.704, 3.779, 6.448], [9.789, 9.254, 20.686], [0.016, 9.912, 17.07], [6.391, 6.638, 22.955], [9.891, 4.116, 22.765], [9.791, 4.169, 20.638], [8.141, 5.523, 23.247], [8.136, 9.402, 24.7], [8.129, 0.13, 21.184], [6.391, 4.114, 22.763], [6.005, 4.481, 16.066], [2.89, 6.638, 22.956], [1.814, 2.555, 20.301], [4.64, 5.524, 23.247], [1.139, 0.276, 23.232], [8.144, 6.963, 24.767], [1.098, 1.738, 17.518], [9.89, 1.395, 22.947], [3.03, 5.356, 19.165], [9.866, 5.683, 19.185], [7.117, 3.043, 18.69], [4.734, 2.858, 20.361], [4.638, 9.403, 24.704], [4.64, 6.963, 24.77], [1.127, 5.152, 21.056], [6.388, 9.366, 22.751], [4.639, 4.149, 24.716], [9.891, 6.641, 22.945], [4.638, 1.708, 24.761], [9.891, 9.369, 22.749], [6.391, 8.113, 24.337], [3.166, 3.979, 20.668], [1.042, 8.042, 20.603], [2.89, 9.364, 22.75], [8.041, 6.82, 19.465], [1.338, 6.498, 19.367], [8.068, 2.788, 21.012], [10.479, 2.366, 15.17], [1.139, 5.524, 23.246], [9.891, 8.111, 24.332], [1.141, 4.15, 24.718], [1.14, 1.707, 24.763], [7.188, 0.193, 18.993], [2.89, 8.112, 24.338], [2.889, 1.39, 22.945], [8.818, 4.048, 16.649], [1.718, 8.885, 16.994], [9.89, 2.857, 24.345], [6.39, 2.856, 24.343], [9.222, 8.418, 18.819], [6.762, 7.71, 16.169], [8.139, 4.149, 24.719], [8.927, 1.532, 17.27], [2.888, 4.114, 22.762], [4.767, 5.33, 21.125], [8.028, 6.372, 17.175], [4.638, 0.274, 23.231], [1.135, 6.962, 24.767], [6.39, 1.391, 22.949], [6.378, 9.449, 20.552], [4.669, 6.774, 19.025], [8.14, 1.707, 24.765], [2.944, 9.302, 20.509], [4.62, 10.495, 21.047], [0.656, 4.217, 17.112], [1.126, 0.065, 21.117], [1.139, 9.402, 24.703], [10.048, 5.804, 16.511], [8.14, 0.277, 23.232], [9.929, 2.756, 19.273], [4.562, 8.071, 20.608], [6.349, 3.941, 20.568], [2.89, 2.856, 24.341], [8.146, 7.742, 14.674], [8.861, 9.957, 17.722], [2.274, 10.384, 18.844], [3.144, 3.745, 11.604], [5.131, 6.928, 17.118], [8.945, 5.227, 11.68], [4.766, 5.49, 14.895], [2.391, 7.612, 13.48], [8.112, 8.07, 21.038], [9.47, 1.924, 12.538], [7.508, 9.423, 16.659], [10.164, 7.685, 12.97], [2.854, 7.929, 18.729], [0.82, 7.044, 17.474], [0.358, 5.986, 14.756], [10.285, 2.617, 16.794], [8.12, 5.348, 21.043], [3.862, 8.551, 14.173], [7.133, 4.438, 17.392], [8.361, 5.314, 13.223], [1.08, 1.166, 19.486], [6.453, 8.02, 19.047], [3.301, 9.202, 15.731], [6.403, 5.404, 19.03], [8.243, 1.63, 19.566], [3.222, 5.341, 15.369], [0.794, 8.46, 15.278]]}, "structure_after_r2SCAN": {"cell_angstrom": [10.5, 10.5, 30.0], "elements": "O O Si O Si O O O O O Si Si O O O O O O O Si O O Si O O O O O Si O O O O Si O Si O Si O O Si O O O Si O O O Si O Si Si Si Si Si O O O O O O O O O Si Si Si Si O Si O Si Hf O O O Hf Hf O O O O O O Hf Hf O O O O O O O O O O O O O O O Hf Hf O O Hf Hf O O Hf Hf O O O Hf O O Hf Hf Hf O Hf O O O O O Hf O O Hf Hf O Hf O O O O Hf Hf O O Hf Hf O Ti O O O Tc Ti O O O O O O O O Tc O Ti Ti O Ti O O O Ti O O", "tags": "000100110111100000111011001101010000010101100100101111111100111110000000112212212121222121111221222222112111122221221122112121122211211112121112111111111111111111111111111", "positions_angstrom": [[3.497, 2.172, 6.328], [4.709, 10.22, 8.655], [0.591, 2.062, 8.69], [7.303, 2.492, 9.08], [2.102, 1.363, 6.338], [1.678, 7.81, 5.23], [0.588, 2.191, 10.28], [4.96, 5.238, 12.956], [9.574, 1.588, 8.346], [8.459, 0.66, 10.685], [6.798, 3.861, 9.697], [6.909, 7.781, 10.894], [5.598, 3.888, 10.744], [1.025, 2.388, 5.673], [9.637, 4.157, 6.421], [4.038, 8.484, 5.882], [7.383, 0.137, 8.297], [5.687, 0.768, 6.488], [5.346, 8.113, 10.551], [4.454, 4.79, 11.507], [9.72, 6.575, 10.577], [10.448, 8.305, 8.963], [4.54, 1.024, 9.628], [8.174, 3.988, 10.659], [1.365, 6.654, 7.611], [8.922, 6.267, 8.042], [7.834, 8.114, 9.584], [2.456, 7.963, 9.851], [2.509, 8.99, 5.988], [8.887, 10.369, 13.278], [2.26, 10.498, 5.463], [3.176, 1.368, 10.445], [4.19, 7.248, 8.259], [8.236, 1.189, 9.165], [9.948, 6.637, 5.695], [6.011, 10.142, 7.629], [7.526, 5.428, 6.001], [4.007, 7.404, 9.854], [5.747, 3.474, 6.403], [5.751, 7.795, 14.166], [4.978, 2.168, 6.942], [7.597, 8.528, 12.142], [0.019, 4.345, 11.692], [4.911, 2.234, 8.586], [9.001, 5.64, 6.55], [7.22, 6.188, 11.145], [5.216, 6.1, 6.363], [1.629, 1.094, 7.887], [0.305, 2.726, 11.78], [0.963, 3.523, 8.05], [1.155, 8.098, 13.544], [9.19, 7.347, 9.199], [5.468, 0.862, 12.415], [3.045, 2.282, 11.822], [8.894, 8.756, 13.143], [4.003, 5.975, 10.537], [10.027, 1.128, 18.739], [1.605, 2.155, 12.555], [6.573, 4.87, 8.456], [2.074, 9.091, 7.541], [4.972, 9.977, 13.035], [5.623, 0.775, 10.791], [6.924, 1.452, 12.836], [4.293, 1.925, 12.777], [8.392, 1.024, 12.288], [6.244, 4.941, 6.849], [4.938, 7.596, 6.891], [1.471, 7.997, 8.536], [6.199, 8.6, 7.163], [1.042, 6.544, 6.012], [1.518, 5.007, 5.728], [0.704, 3.779, 6.448], [9.992, 10.107, 20.114], [0.176, 10.602, 16.383], [6.601, 7.586, 22.388], [10.101, 5.063, 22.198], [9.987, 5.011, 20.095], [8.35, 6.47, 22.68], [8.346, 10.35, 24.134], [8.35, 1.054, 20.596], [6.6, 5.061, 22.196], [6.045, 4.982, 15.788], [3.1, 7.585, 22.39], [2.087, 3.406, 19.618], [4.85, 6.471, 22.68], [1.349, 1.223, 22.666], [8.353, 7.911, 24.2], [1.28, 2.533, 16.903], [10.099, 2.342, 22.38], [3.201, 6.17, 18.615], [10.041, 6.502, 18.644], [7.299, 3.786, 18.243], [4.946, 3.708, 19.961], [4.848, 10.351, 24.138], [4.85, 7.91, 24.203], [1.326, 6.006, 20.494], [6.597, 10.314, 22.184], [4.848, 5.097, 24.149], [10.1, 7.588, 22.378], [4.848, 2.655, 24.195], [10.1, 10.317, 22.182], [6.601, 9.06, 23.771], [3.356, 4.83, 20.132], [1.194, 8.894, 20.026], [3.1, 10.311, 22.184], [8.225, 7.645, 18.962], [1.509, 7.322, 18.815], [8.329, 3.649, 20.49], [10.622, 3.331, 14.605], [1.349, 6.471, 22.679], [10.1, 9.058, 23.765], [1.351, 5.097, 24.151], [1.349, 2.654, 24.197], [7.42, 0.984, 18.408], [3.1, 9.06, 23.771], [3.099, 2.338, 22.379], [8.943, 4.886, 16.143], [1.976, 9.662, 16.551], [10.1, 3.804, 23.778], [6.599, 3.804, 23.776], [9.376, 9.245, 18.256], [6.922, 8.389, 15.832], [8.348, 5.097, 24.152], [9.109, 2.355, 16.705], [3.098, 5.061, 22.195], [4.954, 6.25, 20.531], [8.138, 7.117, 16.846], [4.848, 1.222, 22.664], [1.345, 7.91, 24.2], [6.599, 2.338, 22.382], [6.572, 10.307, 19.974], [4.85, 7.546, 18.635], [8.349, 2.655, 24.199], [3.157, 10.19, 19.964], [4.813, 11.389, 20.442], [0.775, 5.08, 16.579], [1.337, 0.971, 20.526], [1.348, 10.35, 24.137], [10.102, 6.702, 15.96], [8.349, 1.224, 22.665], [10.171, 3.535, 18.76], [4.778, 8.961, 20.102], [6.573, 4.756, 20.096], [3.1, 3.804, 23.774], [8.653, 7.978, 14.566], [9.041, 10.755, 17.096], [2.43, 11.159, 18.228], [3.145, 3.845, 11.484], [5.342, 7.514, 16.682], [8.922, 5.323, 11.603], [5.02, 6.093, 14.626], [2.622, 8.144, 12.83], [8.292, 8.976, 20.492], [9.437, 2.232, 12.452], [7.686, 10.174, 16.037], [10.378, 8.402, 12.548], [3.052, 8.717, 18.247], [0.944, 7.898, 16.932], [0.641, 6.753, 14.312], [10.456, 3.477, 16.251], [8.339, 6.222, 20.526], [4.006, 8.734, 14.01], [7.29, 5.143, 17.001], [8.688, 5.497, 13.22], [1.271, 2.026, 18.866], [6.623, 8.834, 18.482], [3.748, 9.65, 15.519], [6.602, 6.179, 18.591], [8.481, 2.401, 19.065], [3.454, 6.707, 14.918], [1.374, 9.275, 14.638]]}, "run_times": ["melt and quench of 2 cells with the learned potential PET-MAD, 64 runs (171 atoms): 2,274 to 5,690 s each on 4 vCPUs (AMD EPYC, Intel Xeon).", "r²SCAN relaxation, 128 runs (171 atoms): 137 to 883 s each on 16 vCPUs (AMD EPYC, Intel Xeon).", "HSE06 single point, 3 runs (171 atoms): 1,009 to 1,162 s each on 16 vCPUs (AMD EPYC)."]}